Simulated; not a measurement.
{"formula": "K2U2NpS6", "space_group": "C2/m", "property": "Bader charges", "method": {"name": "r²SCAN+rVV10, with Bader's analysis of the density", "program": "our DFT code", "known_error": "In our tests on over 100 crystals, our DFT code's and VASP's mean charges of an element differed by 0.01 e in the median, and by about 0.3 e at most, in perchlorates, where our DFT code's match a calculation with all the electrons."}, "notes": ["A Bader charge is not an oxidation state: in a salt it's usually smaller, and in an alloy it also counts how the atoms share the space.", "Our own script averages the atoms' charges, and gives any maximum of the density on a bond between two like atoms of a non-metal or metalloid to those atoms.", "Electrons between the atoms, as in an electride, count as an atom's unless the density has a maximum there.", "The values leave out spin–orbit coupling.", "The remaining notes are on the crystal's structure and ground state.", "A partly filled 5f shell has several states in r²SCAN, and a calculation can end in one that is up to 0.1 eV per atom above the lowest, with another gap and another ranking of the magnetic orders.", "The ground state's moments on uranium and neptunium are the spins alone, without the orbital moments that spin–orbit coupling brings. The real moments on uranium and neptunium, and their order, may be quite different, or they may vanish.", "r²SCAN puts the filled 5f levels of uranium and neptunium too high and the empty ones too low, which can close a gap, and then makes its magnetic order unreliable.", "r²SCAN+rVV10 can give a metal moments that are too large, or that the real one lacks, and can choose the wrong order."], "caution": "The crystal's structure or ground state is in some doubt; see the notes after the results.", "structure": {"cell": {"a": 7.105, "b": 12.239, "c": 7.707, "beta": 107.79}, "sites": [["K", "4g", 0, 0.1665, 0], ["U", "4h", 0, 0.3348, 0.5], ["Np", "2c", 0, 0, 0.5], ["S", "4i", 0.2693, 0, 0.2997], ["S", "8j", 0.2313, 0.1706, 0.7003]], "relaxed_in": "r²SCAN+rVV10", "starting_structure": "a calculated one from the Alexandria database"}, "values": {"mean_charges_e": {"K": 0.82, "U": 2.02, "Np": 1.89, "S": -1.26}, "mean_basin_volumes_Å3": {"K": 21.9, "U": 20.7, "Np": 21.1, "S": 33.9}}, "ground_state": {"method": "r²SCAN+rVV10", "program": "our DFT code", "energy_above_hull_meV_per_atom": 25, "magnetic_order": "ferromagnetic"}, "notes_on_the_results": {"notes": ["The basins leave out 3% of the cell, where the density is under 0.001 electrons per bohr³.", "The remaining notes are on the crystal's structure and ground state.", "The ground state's bands, in r²SCAN+rVV10, touch or overlap only slightly, and that functional can close a real gap.", "Spin–orbit coupling takes the ground state's density of states at the Fermi level from 0.15 to 0.22 per eV per atom."]}, "run_times": {"this_property": ["Our DFT code, r²SCAN+rVV10 single point with Bader charges (11 atoms, 288 k-points, spin-polarised): 13 min on 16 vCPUs (Intel Xeon)."]}}